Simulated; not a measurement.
{"molecule": "WOS", "what": "The cross section and rate for the ionisation of oxosulfidotungsten by electrons, with its polarisability, in the gas", "formula": "OSW", "about": "Each species is calculated as one molecule in vacuum, in its lowest form found. Molecules are chosen to fill series, and some have never been made.", "series": ["The ions of MOS, in the gas", "The ions of WOₙS, in the gas", "The ions of WO₂₋ₙSₙ, in the gas", "The ions of WOSₙ, in the gas"], "method": {"structure": "The lowest form found of the neutral, a singlet, from starts that the learned potential OrbMol-v2 proposed. It was relaxed in ωB97X-D3(BJ), in PySCF.", "cross_section": "The binary-encounter-Bethe (BEB) model of Kim and Rudd (Phys. Rev. A 50, 3954), a formula with no fitted constant, on the binding and kinetic energies of Hartree–Fock orbitals from PySCF 2.15.1. Those are in def2-TZVP. The level with the largest share (70%) of the orbital that ωB97X-D3(BJ)'s ion lacks is moved to ωB97M-V's vertical ionisation energy, as is any that lies above that, and the others keep Hartree–Fock's energies, which are often too deep. The rates depend strongly on those levels, so they're rougher than the peak. It's the total over all the ions that a collision gives, but leaves out excitation followed by autoionisation. Orbitals of like energies are listed together. Atoms beyond Ne have that basis uncontracted, and SBKJC core potentials, after Huo and Kim (Chem. Phys. Lett. 319, 576). Ionisation from those cores is left out.", "on_G₀W₀'s_levels": "The same sum, on ωB97X-D3(BJ)'s orbitals in that basis, with their binding energies from PySCF's G₀W₀ (density-fitted, by analytic continuation), and with no level moved. Each estimates a band of the photoelectron spectrum, without spin–orbit coupling, though beyond about 20 eV a real band often breaks up into satellites. Levels that DFT puts deeper than 40 eV only keep DFT's energies, and are marked so. A level's make-up is Löwdin's, in the free atoms' orbitals. Each spin has levels of its own, which only roughly stand for the ion's multiplets.", "dipole_and_polarisability": "ωB97M-V without its VV10 term, in PySCF, with all electrons in x2c-TZVPPall and diffuse functions. The polarisability is the electronic part alone, from the dipole in small static fields."}, "checks_against_measurements": ["On 1 measured peak cross section of a transition metal's compound, BEB on Hartree–Fock's levels is off by 0.30 Å² (2.0%), but that is too few to judge. BEB on G₀W₀'s levels is off by 9.7%.", "The rates, and the cross sections away from the peak, aren't checked.", "On 23 measured first photoelectron bands of transition metals' compounds (mostly closed shells), G₀W₀ is off by a mean of 0.25 eV (2.6%) and at most 0.7 eV, which passes the limit of 5% that was set beforehand. Their deeper levels aren't checked.", "On 16 measured polarisabilities (of hydrides, halides, three metallocenes and OsO4), ωB97M-V is off by a mean of 0.31 Å³ (3.6%), which passes the limit of 6% that was set beforehand, as do its trends. It had no case like this one, so this counts as unchecked."], "doubts": ["Some of these results are doubtful; see the notes after them."], "vertical_ionisation_energy_eV": {"ωB97M-V": 8.46, "PBE0-D3(BJ)": 8.36, "r²SCAN-D4": 8.37, "B2GP-PLYP-D3(BJ)": 8.44, "CCSD(T)": 8.24}, "Hartree–Fock_orbitals_[binding_eV,kinetic_eV,electrons]": [[9.8, 25.5, 2, "moved to the ionisation energy"], [10.4, 25.1, 2], [11.7, 27.3, 2], [12.4, 30.4, 2], [14.5, 52.4, 2], [14.9, 51.5, 2], [15.8, 61.3, 2], [24.5, 15.3, 2], [33.9, 82.2, 2], [55.9, 50.0, 4], [57.0, 49.2, 2], [96.4, 36.7, 2], [560.3, 794.6, 2]], "BEB_cross_section_Å²": {"10 eV": 0.354, "12 eV": 1.05, "15 eV": 2.53, "20 eV": 4.91, "30 eV": 7.76, "50 eV": 9.74, "70 eV": 10.0, "100 eV": 9.58, "200 eV": 7.51, "500 eV": 4.4, "1000 eV": 2.66}, "its_peak": {"eV": 68, "Å²": 10.0}, "BEB_rate_coefficient_for_Maxwellian_electrons_m³_per_s": {"kT = 2 eV": {"value": 5.4e-16, "with_the_methods'_highest_and_lowest_ionisation_energies": [5.4e-16, 6e-16]}, "kT = 3 eV": {"value": 3.5e-15, "with_the_methods'_highest_and_lowest_ionisation_energies": [3.5e-15, 3.8e-15]}, "kT = 5 eV": {"value": 1.9e-14, "with_the_methods'_highest_and_lowest_ionisation_energies": [1.9e-14, 2e-14]}, "kT = 10 eV": {"value": 8.3e-14, "with_the_methods'_highest_and_lowest_ionisation_energies": [8.3e-14, 8.5e-14]}}, "on_G₀W₀'s_levels": {"G₀W₀_levels_[binding_eV,kinetic_eV,electrons,make-up]": [[8.6, 29.6, 2, "44% W 5d, 34% W 6s"], [10.1, 28.4, 2, "74% S 3p"], [10.9, 24.5, 2, "60% S 3p, 36% W 5d"], [11.7, 29.2, 2, "64% S 3p"], [13.2, 54.4, 2, "71% O 2p, 27% W 5d"], [13.7, 56.5, 4, "63% O 2p, 26% W 5d"], [20.8, 15.1, 2, "83% S 3s"], [28.4, 83.8, 2, "81% O 2s"], [50.3, 50.0, 4, "98% W 5p", "DFT's"], [51.1, 49.4, 2, "95% W 5p", "DFT's"], [86.2, 37.2, 2, "97% W 5s", "DFT's"], [524.0, 793.9, 2, "100% O 1s", "DFT's"]], "BEB_cross_section_Å²": {"10 eV": 0.288, "12 eV": 1.12, "15 eV": 2.88, "20 eV": 5.46, "30 eV": 8.59, "50 eV": 10.7, "70 eV": 11.0, "100 eV": 10.5, "200 eV": 8.21, "500 eV": 4.79, "1000 eV": 2.9}, "its_peak": {"eV": 67, "Å²": 11.0}, "BEB_rate_coefficient_for_Maxwellian_electrons_m³_per_s": {"kT = 2 eV": 5.7e-16, "kT = 3 eV": 3.8e-15, "kT = 5 eV": 2.1e-14, "kT = 10 eV": 9.2e-14}, "agreement": "Its first level, at 8.58 eV, is 2% above ωB97M-V's vertical ionisation energy without its spin–orbit shift. Its peak is 10% above that on Hartree–Fock's levels, and its rate at kT = 3 eV is 8% above theirs."}, "in_ωB97M-V": {"dipole_moment_D": 3.39, "mean_polarisability_Å³": 11.4}, "atoms_in_ωB97X-D3(BJ)_Å": "W 0.000 0.000 0.000; O -0.594 -0.129 1.565; S 0.833 -1.834 -0.578", "notes_on_the_results": {"doubts": ["The methods disagree on the spin of WOS: the triplet is lower in PBE0-D3(BJ), by up to 0.05 eV. The relaxed WOS is taken as the singlet in every method.", "In ωB97M-V, WOS is a mixture of spins (⟨S²⟩ is 0.66, against 0.00 for a pure singlet), and no energy is corrected for that.", "In the reference determinant of B2GP-PLYP-D3(BJ), WOS⁺ at the neutral's structure is a mixture of spins (⟨S²⟩ is 1.15, against 0.75 for a pure doublet), which makes B2GP-PLYP-D3(BJ) less sure."]}, "run_times": ["ωB97X-D3(BJ) relaxations of a neutral species, with its vibrations, and its single points in four functionals and with spin–orbit coupling, and its ions at that structure, its Hartree–Fock orbitals and its dipole in small fields, in PySCF (3 atoms): 795 s on 4 vCPUs (AMD EPYC).", "ωB97X-D3(BJ) single points of a neutral and its cation, with the neutral's Hartree–Fock orbitals and G0W0 levels, in PySCF (3 atoms): 63 s on 4 vCPUs (AMD EPYC)."]}